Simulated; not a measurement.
{"formula": "CdH2SBr2", "space_group": "Cmc2_1", "property": "relaxed structure and formation energy", "method": {"name": "r²SCAN+rVV10", "program": "dft", "known_error": "On molecular and organic crystals with hydrogen in our tests, none with a Hubbard U, it put 14 formation energies 0.1 eV per atom below their measured enthalpies, and made volumes 5% too small, on average. Its competing phases and elements may have used any of our builds. Put on one zero, their energies agreed within 0.13 meV per atom in nine of ten, but about one magnetic run in fifty ended in another state."}, "notes": ["The hull is built from a list of measured and predicted phases of these elements, in the same method. Most of those were relaxed by a learned potential and then loosely by DFT, which in a few left the potential's cell as it was.", "The formation energy leaves out zero-point energy, which matters with so much hydrogen.", "Our list of phases has no other structure of this formula, so none was compared.", "The gap in r²SCAN+rVV10 is typically 20 to 30% too narrow, by our tests."], "values": {"formation_energy_eV_per_atom": -0.573, "energy_above_hull_meV_per_atom": 39, "cohesive_energy_eV_per_atom": 2.58, "band_gap_eV": 3.33, "gap_is_direct": false, "least_direct_gap_eV": 3.47, "density_g_per_cm3": 3.96, "volume_Å3_per_atom": 21.39, "magnetic_order": "none", "dimensions_of_bonding": 1, "is_polar": true, "nearest_neighbours_Å": {"H–S": 1.36, "Cd–S": 2.62, "H–Br": 2.64}, "neighbours": {"Cd": "1 S at 2.62 Å and 4 Br (2 at 2.71 and 2 at 2.77 Å) [CdSBr₄ square pyramid]", "H": "1 S at 1.36 Å, facing 1 Br at 2.64 Å (S–H···Br 152°)", "S": "2 H at 1.36 Å (93° apart) and 1 Cd at 2.62 Å", "Br": "1 H at 2.64 Å (bonded to another atom) and 2 Cd at 2.71 and 2.77 Å (Cd–Br–Cd 82°)"}, "shortest_distances_of_other_pairs_Å": {"Cd–Cd": 3.59}, "lowest_mixture_of_other_formulas": [{"formula": "CdBr2", "space_group": "P6_3mc", "share_of_atoms": 0.5, "formation_energy_eV_per_atom": -1.048, "structure_is_from": "the Materials Project"}, {"formula": "H2S", "space_group": "Pbcm", "share_of_atoms": 0.5, "formation_energy_eV_per_atom": -0.175, "structure_is_from": "the Materials Project"}], "energy_above_that_mixture_meV_per_atom": 39}, "structure": {"cell": {"a": 10.815, "b": 7.266, "c": 6.534}, "sites": [["Cd", "4a", 0, 0.1032, 0], ["H", "8b", 0.0909, 0.321, 0.3744], ["S", "4a", 0, 0.3856, 0.2505], ["Br", "8b", 0.1671, 0.1279, 0.6931]], "relaxed_in": "r²SCAN+rVV10", "before_relaxation": {"source": "a calculated one from the Alexandria database", "space_group": "Cmc2_1", "cell": {"a": 11.38, "b": 8.451, "c": 6.706}, "sites": [["Cd", "4a", 0, 0.0834, 0], ["H", "8b", 0.0862, 0.2928, 0.3558], ["S", "4a", 0, 0.3436, 0.2309], ["Br", "8b", 0.1607, 0.1098, 0.6987]]}}, "notes_on_the_results": {"notes": ["DFT reaches this structure both by itself and after a learned potential has taken the relaxation's first steps. No distortion of lower symmetry was looked for, except any that an order of spins or orbitals brings, so the crystal may be unstable against one.", "Through its 1 S and 4 Br, Cd shares edges with 2 Cd.", "The strongest bonds, judged by their lengths, form chains, and the shortest contact between those is H–Br at 2.90 Å. Between atoms other than H it is S–Br at 3.62 Å.", "The formation energy is relative to hcp Cd, H₂ molecules, orthorhombic S₈ and solid Br₂.", "No moments survive from a start with parallel spins.", "The band gap is indirect, from the zone-boundary point k = (1, 0, 0) to Γ. The least direct gap lies at Γ. Here k is in the reciprocal axes of the conventional cell."]}, "run_times": {"relaxation_and_ground_state": ["The learned potential PET-MAD, first guess at the structure, which DFT may not use (12 atoms): 13 s on 4 vCPUs (Intel Xeon).", "r²SCAN+rVV10 single point, 2 runs (12 atoms, 36 k-points, spin-polarised): 22 to 24 s each on 4 vCPUs (Intel Xeon).", "r²SCAN+rVV10 relaxation, 3 runs (12 atoms): from 18 s (3×3×3 k-mesh, 7 steps) to 39 s (36 k-points, 10 steps) on 4 vCPUs (Intel Xeon), summing to 77 s.", "r²SCAN+rVV10 relaxation (12 atoms, 150 k-points, 2 steps): 12 s on 16 vCPUs (Intel Xeon).", "r²SCAN+rVV10 single point with band energies (12 atoms, 48 k-points, bands at 57 k-points): 10 s on 16 vCPUs (Intel Xeon).", "r²SCAN+rVV10 single point with band energies (12 atoms, 48 k-points, bands at 15 k-points): 17 s on 4 vCPUs (Intel Xeon).", "Together these used 16 vCPU-minutes."]}}